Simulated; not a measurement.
{"series": "dmap* + NH3* → Hdmap* + NH2* (Hdmap is 1-dimethylamino-2-propanol, C5H13NO) (dmap is 1-dimethylamino-2-propoxide, C5H12NO), on the clean faces of conductors", "what_changes": "the face", "about": "These values are gathered from the members' own records, and the series may have further members that aren't given here. A pair of members is compared in the methods that have both. The methods disagree on it if two put it in opposite orders, each by more than any stated margin, and it's otherwise too close to tell if one is within that margin. Signs are counted likewise. A percentage is null where the mean size is within the margin. Agreement between methods doesn't show that they're right.", "quantities": [{"quantity": "the reaction's energy, in eV", "methods_and_checks": ["Plane-wave PAW DFT. rev-vdW-DF2 made the structures and vibrations, from starts that learned potentials proposed, and r²SCAN+rVV10, optB88-vdW and RPBE are single points on those structures. optB88-vdW is close kin to rev-vdW-DF2, so their agreement shows little, and RPBE has no dispersion, so it binds large fragments too weakly. A star marks what is adsorbed. Each fragment is alone in its cell on a clean face, where a film that grows is crowded and rough. Energies are electronic, with no zero-point energy unless they say so. Against 9 binding energies of H, O and small molecules on Ru, Rh and Ir, derived from measurements, the mean absolute error was 0.33 eV (29% of the mean size) in rev-vdW-DF2, 0.49 (43%) in r²SCAN+rVV10, 0.33 (29%) in optB88-vdW and 0.29 (25%) in RPBE. In rev-vdW-DF2, all of them were too strong. RPBE's error is mostly that of NH₃ and two alkanes, which it binds too weakly or not at all. In rev-vdW-DF2, 7 differences between them of over 0.2 eV (0.61 on average) were 25% off, and 100% had the right sign. So rev-vdW-DF2 missed our pass mark (0.2 eV and 25%, with differences under 50% off and 85% right in sign). Trends between faces are barely tested. No measured case had a halogen, a precursor or a large ligand, or was on Mo or a compound."], "members": [{"member": "Cu(111)", "rev-vdW-DF2": 0.84, "r²SCAN+rVV10": 1.0, "optB88-vdW": 0.84, "RPBE": 0.59}, {"member": "Ni(111)", "rev-vdW-DF2": 0.86, "r²SCAN+rVV10": 1.18, "optB88-vdW": 0.88, "RPBE": 0.65}], "agreement": {"margin": 0.05, "all methods but RPBE": {"on_each_member's_sign": {"agree": 2, "disagree": 0}, "on_each_pair's_order": {"agree": 0, "disagree": 0, "too_close_to_tell": 1}}, "all methods": {"on_each_member's_sign": {"agree": 2, "disagree": 0}, "on_each_pair's_order": {"agree": 0, "disagree": 0, "too_close_to_tell": 1}}, "r²SCAN+rVV10 against rev-vdW-DF2": {"on_each_member's_sign": {"agree": 2, "disagree": 0}, "on_each_pair's_order": {"agree": 0, "disagree": 0, "too_close_to_tell": 1}, "mean_difference": 0.24, "mean_absolute_difference_as_percent_of_the_mean_size": 28.2, "mean_absolute_difference_in_changes_between_members_as_percent_of_their_mean_size": null}, "optB88-vdW against rev-vdW-DF2": {"on_each_member's_sign": {"agree": 2, "disagree": 0}, "on_each_pair's_order": {"agree": 0, "disagree": 0, "too_close_to_tell": 1}, "mean_difference": 0.01, "mean_absolute_difference_as_percent_of_the_mean_size": 1.2, "mean_absolute_difference_in_changes_between_members_as_percent_of_their_mean_size": null}, "RPBE against rev-vdW-DF2": {"on_each_member's_sign": {"agree": 2, "disagree": 0}, "on_each_pair's_order": {"agree": 0, "disagree": 0, "too_close_to_tell": 1}, "mean_difference": -0.23, "mean_absolute_difference_as_percent_of_the_mean_size": 27.1, "mean_absolute_difference_in_changes_between_members_as_percent_of_their_mean_size": null}}}, {"quantity": "the barrier, as the rise from the reactants to the highest of them, the top and the products, in eV", "methods_and_checks": ["Plane-wave PAW DFT. rev-vdW-DF2 made the structures and vibrations, from starts that learned potentials proposed, and r²SCAN+rVV10, optB88-vdW and RPBE are single points on those structures. optB88-vdW is close kin to rev-vdW-DF2, so their agreement shows little, and RPBE has no dispersion, so it binds large fragments too weakly. A star marks what is adsorbed. Each fragment is alone in its cell on a clean face, where a film that grows is crowded and rough. Energies are electronic, with no zero-point energy unless they say so. Against 15 barriers of small molecules on Ru, Rh, Ir and NiAl, derived from measurements (three are those of functionals that match molecular beams, one of them RPBE), the mean absolute error was 0.41 eV (46% of the mean size) in rev-vdW-DF2, 0.50 (55%) in r²SCAN+rVV10, 0.35 (39%) in optB88-vdW and 0.16 (18%) in RPBE. On average rev-vdW-DF2 put the 7 from the gas 0.56 eV (77%) too low, the 5 splittings on the surface 0.29 eV (31%) too low and the 3 recombinations 0.28 eV (22%) too high. In rev-vdW-DF2, 29 differences between them of over 0.2 eV (0.87 on average) were 58% off, and 86% had the right sign. So rev-vdW-DF2 missed our pass mark (0.2 eV and 25%, with differences under 50% off and 85% right in sign). RPBE met it. Trends between faces are barely tested. No measured case had a halogen, a precursor or a large ligand, or was on Mo or a silicide."], "members": [{"member": "Cu(111)", "rev-vdW-DF2": 0.91, "r²SCAN+rVV10": 1.03, "optB88-vdW": 0.9, "RPBE": 0.85}, {"member": "Ni(111)", "rev-vdW-DF2": 1.2, "r²SCAN+rVV10": 1.34, "optB88-vdW": 1.2, "RPBE": 1.18}], "agreement": {"margin": 0.05, "all methods but RPBE": {"on_each_member's_sign": {"agree": 2, "disagree": 0}, "on_each_pair's_order": {"agree": 1, "disagree": 0}}, "all methods": {"on_each_member's_sign": {"agree": 2, "disagree": 0}, "on_each_pair's_order": {"agree": 1, "disagree": 0}}, "r²SCAN+rVV10 against rev-vdW-DF2": {"on_each_member's_sign": {"agree": 2, "disagree": 0}, "on_each_pair's_order": {"agree": 1, "disagree": 0}, "mean_difference": 0.13, "mean_absolute_difference_as_percent_of_the_mean_size": 12.3, "mean_absolute_difference_in_changes_between_members_as_percent_of_their_mean_size": 6.9}, "optB88-vdW against rev-vdW-DF2": {"on_each_member's_sign": {"agree": 2, "disagree": 0}, "on_each_pair's_order": {"agree": 1, "disagree": 0}, "mean_difference": -0.005, "mean_absolute_difference_as_percent_of_the_mean_size": 0.5, "mean_absolute_difference_in_changes_between_members_as_percent_of_their_mean_size": 3.4}, "RPBE against rev-vdW-DF2": {"on_each_member's_sign": {"agree": 2, "disagree": 0}, "on_each_pair's_order": {"agree": 1, "disagree": 0}, "mean_difference": -0.04, "mean_absolute_difference_as_percent_of_the_mean_size": 3.8, "mean_absolute_difference_in_changes_between_members_as_percent_of_their_mean_size": 13.8}}}]}